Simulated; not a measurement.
{"material": "Fd-3m YIr₂(111) on Fm-3m Rh(111)", "family": "joints between two conductors", "design": {"substrate": "Rh", "film": "YIr2", "fit": 1}, "method": "One abrupt interface between two stoichiometric slabs in vacuum, at 0 K, with the film strained to the substrate. Indices are on the axes of each space group's standard setting. Each crystal was relaxed beforehand in r²SCAN+rVV10 in VASP. The learned potential PET-MAD ranked its faces and endings, and with D3 chose the arrangement, and but for magnetic metals and some other magnets set the film's thinning and inner displacements and each slab's far face, which DFT holds as they are. r²SCAN+rVV10 in our DFT code (PAW, 480 eV, dipole correction) relaxed up to 6 Å on each side of the interface, and the same atoms of each slab alone, for up to three pairs of endings. The values are those of the pair with the highest work of separation less the cost of its two cuts, which is the potential's less what the bare slabs gain in DFT.", "check_against_measurements": {"summary": "The works were compared with published values for 30 pairs. The 6 pairs of solid elements, whose values rest on estimated surface energies, were 0.27 J/m² off (root mean square), but the 24 of a metal on a carbide, nitride or boride, mostly measured as liquid drops and then raised by 28% (the median by which the solid metals' calculated surface energies exceed their liquids' measured surface tensions), were 1.3 J/m² too high on average, and their differences hardly beat predicting none (1.15 against 1.26 J/m²). The work functions of 41 faces, nearly all of elements, were 0.31 eV off, and 0.11 eV too low on average. Works between other compounds, and the distance, are unchecked. About a fifth of the library was added after this comparison: most of its magnets, ordered alloys and semimetals, every crystal of over 24 atoms, and those with Pr, Nd or a noble gas.", "properties": {"work of separation": {"bar": "missed, with an error in a change of 1.18 J/m², against a bar of 0.45 and 1.44 for predicting no change", "least_change_taken_as_resolved": "1.45 J/m²"}, "contact potential": {"bar": "missed, with an error in a change of 0.41 eV, against a bar of 0.30 and 0.82 for predicting no change", "least_change_taken_as_resolved": "0.45 eV"}}}, "warnings": ["Nothing tests how far the two crystals would react in time, or whether this interface could be grown. Other faces, endings or oxygen contents can give very different values."], "substrate": {"formula": "Rh", "space_group": "Fm-3m", "lattice_lengths_A": [3.795, 3.795, 3.795], "face": "(111)", "cells_in_the_ending": 1, "outer_planes_before_relaxing": "Rh, Rh at 2.2 Å", "bare_work_function_eV": 5.22}, "film": {"formula": "YIr2", "space_group": "Fd-3m", "lattice_lengths_A": [7.514, 7.514, 7.514], "face": "(111)", "cells_in_the_ending": 1, "outer_planes_before_relaxing": "Y, Ir at 0.5 Å, Y at 1.1 Å, Ir₃ at 2.7 Å", "on_the_relaxed_bare_face": "each element's outermost atom lies at a depth of 0.0 Å for Y and 0.5 Å for Ir", "note": "The lattice lengths are the unstrained crystal's, and the bare levels the strained film's.", "bare_work_function_eV": 3.85}, "fit": "1 cell of YIr₂(111) on 4 of Rh(111), with [01-1] along [10-1], in 24.9 Å² and 42 atoms; the film is strained by +1.0% and +1.0% in the plane and −0.6% along its normal", "values": {"work_of_separation_J_per_m2": 4.37, "shortest_distance_across_A": 2.44, "contact_potential_eV": -1.37}, "standard_errors": {"work_of_separation_J_per_m2": 0.13, "contact_potential_eV": 0.17, "shortest_distance_across_A": 0.09}, "definitions": {"work_of_separation_J_per_m2": "The energy to part the interface into two relaxed slabs, with the film still strained.", "shortest_distance_across_A": "The shortest distance between an atom of the substrate and one of the film.", "contact_potential_eV": "The film's work function less the substrate's, on the bare faces that join.", "standard_errors": "Rough allowances for tied endings, a field in a slab, charge in r²SCAN's bands or a semimetal's gap on the k-mesh. They aren't statistical, and leave out the method's own error."}, "search": ["the learned potential PET-MAD, with D3's dispersion, relaxed 48 placings of 3 pairs of endings, and has a work of separation of 4.50 J/m² for this one", "YIr₂ ends, before relaxing and in one cell of its face, in Y, Ir at 0.5 Å, Y at 1.1 Å, Ir₃ at 2.7 Å"], "other_endings": ["in the same DFT with YIr₂ ending in Ir, Y at 0.5 Å, Ir₃ at 2.2 Å, which ranks 0.15 J/m² behind: contact potential −1.72 eV and work of separation 4.11 J/m², with a bare work function of 3.51 eV for YIr₂ and Ir–Rh nearest across (its joined cell's furthest atom, of Ir, moved 0.11 Å)", "another pair of endings ties with the first, in this ranking or in the potential's alone, so its values could have come first"], "bonding": "shortest distance across 2.44 Å (Y–Rh, the film's atom first); contacts within 1.17 times their covalent radii and 0.7 Å of both atoms' shortest: Y–Rh 16.0 per nm² at 2.44–3.17 Å, Ir–Rh 12.0 per nm² at 2.70–2.71 Å", "structure": {"cell_A": [[5.366, 0.0, 0.0], [-2.683, 4.647, 0.0], [0.0, 0.0, 38.4]], "symbols": "Rh Rh Rh Rh Rh Rh Rh Rh Rh Rh Rh Rh Rh Rh Rh Rh Rh Rh Rh Rh Rh Rh Rh Rh Ir Ir Ir Y Ir Y Ir Ir Ir Y Ir Y Ir Ir Ir Y Ir Y", "substrate_atoms": 24, "positions_from_the_learned_potential_A": [[1.34, 0.77, 7.21], [0.0, 1.55, 9.35], [0.01, 0.0, 11.51], [1.35, 0.78, 13.68], [0.04, 1.54, 15.84], [0.03, 0.02, 18.22], [0.0, 3.1, 7.21], [-1.34, 3.87, 9.35], [-1.34, 2.33, 11.51], [0.01, 3.11, 13.71], [-1.34, 3.92, 15.85], [-1.33, 2.33, 17.79], [4.03, 0.77, 7.21], [2.68, 1.55, 9.35], [2.69, 0.0, 11.51], [4.03, 0.77, 13.71], [2.66, 1.54, 15.85], [2.67, 0.02, 18.23], [2.69, 3.1, 7.21], [1.34, 3.87, 9.35], [1.35, 2.33, 11.51], [2.68, 3.11, 13.71], [1.34, 3.88, 15.96], [1.35, 2.31, 18.22], [1.33, 2.32, 31.19], [2.65, 0.03, 31.19], [0.01, 0.03, 31.19], [4.01, 2.34, 29.96], [1.33, 3.89, 29.09], [1.33, 0.79, 28.65], [4.01, 0.82, 27.02], [2.69, 3.11, 27.01], [-0.03, 3.1, 27.01], [1.33, 0.79, 25.38], [4.01, 2.34, 24.82], [1.33, 3.89, 24.31], [-1.34, 3.91, 22.69], [0.01, 1.54, 22.7], [2.65, 1.55, 22.7], [1.33, 3.88, 21.02], [1.33, 0.78, 20.46], [4.01, 2.33, 20.29]], "relaxed_positions_A": [[1.34, 0.77, 7.21], [0.0, 1.55, 9.35], [0.01, 0.0, 11.51], [1.34, 0.78, 13.68], [0.03, 1.54, 15.85], [0.01, 0.01, 18.24], [0.0, 3.1, 7.21], [-1.34, 3.87, 9.35], [-1.34, 2.33, 11.51], [0.01, 3.11, 13.71], [-1.34, 3.91, 15.84], [-1.35, 2.33, 17.83], [4.03, 0.77, 7.21], [2.68, 1.55, 9.35], [2.69, 0.0, 11.51], [4.03, 0.78, 13.71], [2.66, 1.53, 15.85], [2.67, 0.02, 18.23], [2.69, 3.1, 7.21], [1.34, 3.87, 9.35], [1.35, 2.33, 11.51], [2.68, 3.1, 13.71], [1.35, 3.87, 15.98], [1.34, 2.32, 18.24], [1.34, 2.31, 31.19], [2.66, 0.02, 31.19], [0.03, 0.02, 31.19], [4.03, 2.33, 29.96], [1.34, 3.88, 29.09], [1.34, 0.78, 28.65], [4.03, 0.81, 27.02], [2.7, 3.1, 27.01], [-0.01, 3.09, 27.01], [1.34, 0.78, 25.38], [4.03, 2.33, 24.8], [1.34, 3.88, 24.34], [-1.34, 3.91, 22.7], [0.02, 1.54, 22.7], [2.66, 1.54, 22.7], [1.34, 3.88, 20.99], [1.35, 0.78, 20.46], [4.02, 2.33, 20.27]], "largest_force_eV_per_A": 0.012}, "run_times": ["structure search with the learned potential PET-MAD and D3 (42 atoms): 132 s on 16 vCPUs (Intel Xeon).", "r²SCAN+rVV10 relaxation of a slab in our DFT code, 5 runs (18 to 42 atoms): 13 to 191 s each on 16 vCPUs (AMD EPYC, Intel Xeon).", "r²SCAN+rVV10 single point of a slab in our DFT code, 5 runs (18 to 42 atoms): 21 to 170 s each on 16 vCPUs (AMD EPYC, Intel Xeon)."]}